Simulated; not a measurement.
{"formula": "MgV2O6", "space_group": "C2/m", "property": "surface energy and band edges", "of": {"face": "(0 0 1)", "termination": "O, with V at 0.61 Å beneath it as cut"}, "method": {"name": "r²SCAN on a slab, with HSE06 for the band edges that are marked so", "program": "dft", "known_error": "In our tests on ten faces, ionisation energies were on average 0.4 eV off in HSE06 and 0.8 in r²SCAN, and up to 1.1 and 1.7 too low (MgO), and seven faces' affinities 0.3 and 0.4 eV off on average, and up to 0.9 and 1.2; the surface energy is untested."}, "notes": ["The cut breaks 12.5 V–O (2.14 Å) bonds per nm², for the two new faces together.", "The slab is bare and stoichiometric. A learned potential (PET-OMat) chose its cut and starting positions, from which r²SCAN relaxed it, with its middle held. A reconstruction may have been missed.", "The remaining notes are on the crystal's structure and ground state.", "A real form can lie above another if it is made at high pressure or temperature. DFT can also misrank two forms, as r²SCAN puts rutile above anatase, and hcp Co above bcc.", "In our tests on thirteen oxides of pentavalent V, the gap in r²SCAN was from 13% narrower than the measured one to 30% wider, and more often wider."], "caution": "The crystal's structure or ground state is in some doubt; see the notes after the results.", "structure": {"cell": {"a": 9.326, "b": 3.44, "c": 6.784, "beta": 111.57}, "sites": [["Mg", "2a", 0, 0, 0], ["V", "4i", 0.1952, 0, 0.6596], ["O", "4i", 0.0417, 0, 0.7267], ["O", "4i", 0.3085, 0, 0.4364], ["O", "4i", 0.3489, 0, 0.8854]], "relaxed_in": "r²SCAN", "starting_structure": "a measured one from the Crystallography Open Database", "slab": {"atoms": 36, "thickness_A": 25.2, "surface_cell": {"a": 3.44, "b": 4.97, "gamma": 110.2}}}, "values": {"surface_energy_J_per_m2": 0.52, "ionisation_energy_eV": 7.41, "electron_affinity_eV": 4.41, "ionisation_energy_hse06_eV": 8.13, "electron_affinity_hse06_eV": 3.97, "gap_at_face_eV": 3.0, "tensile_surface_stress_averaged_over_directions_N_per_m": 3.5, "outer_atoms_move_out_from_slab_middle_A": {"O": 0.09}}, "ground_state": {"method": "r²SCAN", "program": "dft", "energy_above_hull_meV_per_atom": 13, "magnetic_order": "none"}, "notes_on_the_results": {"notes": ["The remaining notes are on the crystal's structure and ground state.", "The crystal lies 13 meV per atom above another structure of this formula, one built by analogy with a form of NiV₂O₆, in space group C2/c."]}, "run_times": {"this_property": ["The learned potential PET-OMat, first guess at the structure, which DFT may not use (9 atoms): 10 s on 4 vCPUs (AMD EPYC).", "The learned potential PET-OMat, screening and relaxations of candidate slabs, 3 runs (at most 128 atoms): from 52 s (1 face) to 9.6 min (13 faces) on 16 vCPUs (AMD EPYC), summing to 12 min.", "r²SCAN relaxation in a fixed cell, 6 runs (cell with vacuum): from 27 s (27 atoms, 25 k-points, 6 steps) to 5.6 min (72 atoms, 6 k-points, 10 steps) on 16 vCPUs, summing to 13 min.", "r²SCAN single point, 6 runs (cell with vacuum): from 8 s (27 atoms, 18 k-points) to 45 s (99 atoms, 9 k-points) on 16 vCPUs (AMD EPYC), summing to 2.4 min.", "r²SCAN single point, 6 runs: from 5 s (9 atoms, 144 k-points) to 27 s (27 atoms, 36 k-points, cell with vacuum) on 4 vCPUs (AMD EPYC), summing to 84 s.", "r²SCAN single point with band energies, 3 runs (cell with vacuum): from 20 s (36 atoms, 36 k-points, bands at 47 k-points) to 1.8 min (99 atoms, 9 k-points, bands at 17 k-points) on 16 vCPUs (AMD EPYC), summing to 2.8 min.", "r²SCAN single point with band energies, 2 runs (9 atoms, bands at 1 k-point): 6 s (81 k-points) and 7 s (108 k-points) on 4 vCPUs (AMD EPYC).", "HSE06 single point with band energies (9 atoms, 108 k-points, bands at 6 k-points): 60 s on 16 vCPUs (AMD EPYC).", "HSE06 single point, 3 runs (cell with vacuum): from 58 s (27 atoms, 16 k-points) to 36 min (72 atoms, 4 k-points) on 16 vCPUs, summing to 38 min.", "Together these used 18 vCPU-hours.", "These runs were for 3 cuts of its faces together."]}}